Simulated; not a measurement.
{"formula": "Dy2O3", "space_group": "P-3m1", "property": "point defect", "of": {"defect": "Zr on Dy's site"}, "method": {"name": "r²SCAN supercell at one k-point, searched from several starting structures in PBEsol, corrected for its size, and set against HSE06's band edges", "program": "VASP 6.6.1, with our DFT code for the band edges and the permittivity, and pydefect 0.10.1 for the correction", "known_error": "Twenty donors' levels were 0.15 eV from measured ones on average, but the seven deeper than 0.1 eV were 0.4 off and the worst 1.4; formation energies were 0.5 eV off for Schottky and Frenkel pairs, nearly all in halides, and a like calculation of neutral oxygen vacancies was 0.8 eV off."}, "notes": ["Charges from +1 to −1 were calculated, in a supercell of 70 atoms whose images lie 9.7 Å apart. There, at one mean-value k-point, away from Γ, VASP relaxed nine defect structures with PBEsol, and then, with r²SCAN, the best at each charge that the defect held. A relaxation stops, often at its first step in the second functional, once it is predicted to gain under 4 meV more in the first or 8 meV in the second, and that gain is counted. One that runs out of steps may have up to 50 meV left. The size correction (after Kumagai and Oba) uses a static permittivity of 18.4 to 18.8 by axis.", "Aligned by the mean electrostatic potential, HSE06's valence-band top lies 0.71 eV below r²SCAN's, and its conduction-band bottom 0.32 eV above r²SCAN's, whose gap is 4.72 eV with the supercell's settings. The 4f electrons of Dy are held in the core, so any band edge, level or trapping that they would bring is left out. Unless it is said below, a deep level stays put while those edges move, so its depth changes by that edge's shift.", "Where Zr has a partly filled d or f shell, its levels are less sure, since r²SCAN misplaces such a shell.", "The remaining notes are on the crystal's structure and ground state.", "Dy is calculated as trivalent, with its 4f electrons held in the core, so their moment and levels are left out. Its PAW file is pslibrary's, regenerated with an added f projector that was set by agreement with VASP.", "The gap in r²SCAN is usually too narrow, but the 4f levels that are left out, above all Pr's and Tb's, can really lie inside a wide gap, and make the real one narrower still."], "caution": "Some of these results are doubtful; see the notes after them.", "structure": {"cell": {"a": 3.656, "c": 5.808}, "sites": [["Dy", "2d", "1/3", "2/3", 0.2491], ["O", "1a", 0, 0, 0], ["O", "2d", "1/3", "2/3", 0.6459]], "relaxed_in": "r²SCAN", "starting_structure": "a calculated one from the Open Quantum Materials Database"}, "values": {"host_band_gap_eV": 5.75, "stable_charges": null, "transition_levels": [{"charges": "+1/0", "above_valence_band_eV": null, "below_conduction_band_eV": null}, {"charges": "0/-1", "above_valence_band_eV": null, "below_conduction_band_eV": null}], "formation_energy_with_fermi_level_at_valence_band_top_eV": {"+1": -3.54, "0": null, "-1": 6.68}, "formation_energy_with_fermi_level_in_mid_gap_eV": -0.66, "growth_for_these_energies": {"favours_the_defect": "most", "chemical_potentials_from_elements_at_0_K_eV": {"Zr": -0.11, "Dy": -1.03}, "in_equilibrium_with": ["solid Zr₃O from the Materials Project", "solid Dy₄Zr₃O₁₂ (structure by analogy)"]}, "unpaired_electrons_outside_4f_shells": {"+1": 0, "0": 1, "-1": 0}}, "ground_state": {"method": "r²SCAN", "program": "our DFT code", "energy_above_hull_meV_per_atom": 44, "magnetic_order_without_4f_moments": "none"}, "notes_on_the_results": {"notes": ["The charges' crossing (+1/−1) lies 5.11 eV above the valence-band top.", "At a charge of +1, it has 7 O at 2.07 to 2.46 Å, where Dy had 7 O at 2.20 to 2.56 Å. At a charge of −1, it has 5 O at 2.05 to 2.24 Å, where Dy had 7 O at 2.20 to 2.56 Å (of which 2 O are now 2.91 to 2.96 Å away), and lies 0.4 Å off the site. At a charge of 0 the defect has the localised electron. 70% of its orbital is on one Zr. The Zr's 7 bonds to O, of 2.07 to 2.46 Å, lengthen by between 0.05 and 0.23 Å.", "The following capture's numbers are only for information, and aren't settled, since the energy of one of its two charges isn't. At a charge of 0 the defect can capture a hole from the valence-band top, which frees 4.71 eV. The atoms then move, by 2.5 amu^½ Å in mass-weighted distance, and give 1.03 eV to phonons, so the emission peaks at 3.68 eV. Of that relaxation, 0.38 eV is the correction for the cell's size, mostly for the ions' polarisation beyond it. The motion and its forces are only those within the cell. By the forces that set off that motion, the phonons' mean energy is 64 meV, and so the Huang–Rhys factor is 16. That makes the band 0.60 eV wide at half its height in the cold, and 0.66 eV at 300 K. The two states' parabolas cross 3.3 eV up, which is the classical barrier to capture without light. Any error in HSE06's gap passes into these energies.", "At a charge of 0 the electron settles deeply on Zr, whose empty d levels r²SCAN may put far too low, so that charge's energy and levels aren't settled.", "These numbers aren't settled, and are only for information. The charges that came out stable are +1, 0 and −1. With the Fermi level at the valence-band top, the formation energy came out at 1.17 eV at a charge of 0. A localised carrier's energy is from an orbital of the distorted cell without it, and moves with its band edge from r²SCAN to HSE06. Counted from the valence-band top, the runs put the level (+1/0) at 4.71 eV and the level (0/−1) at 5.51 eV.", "O₂ is taken as no richer than at 1000 K and 1 bar, and all else is at 0 K. With the Fermi level less than 3.54 eV above the valence-band top its energy is below zero, so it would form until it had pushed the Fermi level back.", "Only the nearest neighbours are listed, so longer bonds may be left out. HSE06 often makes so wide a gap too narrow, by a few tenths of an eV or, in the widest, by over 2 eV, so levels may lie further from one edge or both than is given, and one just inside the true gap may be missed. The edges' error also passes into the formation energies of charged states, and of those with a shallow or localised carrier.", "The remaining notes are on the crystal's structure and ground state.", "The crystal lies 44 meV per atom above another structure of this formula, one from the Materials Project in space group Ia-3."]}, "run_times": {"this_property": ["Our DFT code, r²SCAN single point (5 atoms, 196 k-points): 5 s on 4 vCPUs (AMD EPYC).", "Our DFT code, HSE06 single point with band energies (5 atoms, 100 k-points, bands at 3 k-points): 19 s on 16 vCPUs (AMD EPYC).", "Our DFT code, r²SCAN single point with band energies (5 atoms, 320 k-points, bands at 4 k-points): 5 s on 4 vCPUs (AMD EPYC).", "Our DFT code, r²SCAN DFPT Γ-point phonons, permittivity and Born charges with their ground state (5 atoms, 196 k-points, 256-point k-mesh for the field's response in a reduced basis, 864-point k-mesh for the sum of the electric susceptibility): 90 s on 4 vCPUs (AMD EPYC).", "pydefect, finite-size charge corrections, 14 runs: 2 to 4 s each on 4 vCPUs (AMD EPYC), summing to 39 s.", "Its runs, timed or not, include those on the perfect crystal, and any on an element, but not those behind its hull of competing phases."]}}